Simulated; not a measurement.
{"formula": "ScZn12", "space_group": "I4/mmm", "property": "pair of antisites", "of": {"defect": "Sc and Zn on each other's sites", "charge": 0}, "method": {"name": "r²SCAN supercell, relaxed in a fixed cell", "program": "dft", "known_error": "It wasn't checked against measurement; in our tests larger cells changed it by up to 0.52 eV, and may change it by more where the two atoms aren't neighbours or leave their sites."}, "notes": ["Two nearby atoms of unlike elements, from among Sc and Zn, were exchanged in a supercell of 52 atoms that repeats every 10.0 Å, and all atoms were relaxed in the fixed cell.", "An element's sites are numbered in the order in which the structure lists them."], "structure": {"cell": {"a": 8.656, "c": 5.095}, "sites": [["Sc", "2a", 0, 0, 0], ["Zn", "8f", 0.25, 0.25, 0.25], ["Zn", "8i", 0.3519, 0, 0], ["Zn", "8j", 0.2858, 0.5, 0]], "relaxed_in": "r²SCAN", "starting_structure": "a measured one from the Crystallography Open Database"}, "values": {"energy_to_exchange_two_nearby_atoms_eV": 2.79}, "ground_state": {"method": "r²SCAN", "program": "dft", "energy_above_hull_meV_per_atom": 0, "magnetic_order": "none"}, "notes_on_the_results": {"notes": ["The cheapest pair is Sc–Zn3 (3.15 Å), whose exchange takes 2.79 eV.", "The mean distance to the atoms that were nearest to each site goes from 3.20 to 3.24 Å with Zn on Sc's site (19 Zn and 1 Sc, which end at 2.58 to 4.29 Å) and from 2.66 to 3.03 Å with Sc on Zn3's site (10 Zn, which end at 2.70 to 4.01 Å). Those atoms are each site's nearest before the swap, and needn't be so afterwards. The distances that shorten by 0.4 Å or more, to under 3.6 Å, are 2 Sc–Zn from 3.31 to 2.91 Å, 4 Zn–Zn from 3.11 to 2.58 Å, 1 Sc–Zn from 3.71 to 3.13 Å, 2 Sc–Zn from 4.40 to 3.32 Å, 2 Zn–Zn from 3.31 to 2.90 Å and 2 Sc–Zn from 4.38 to 3.60 Å. In all, 2 Zn and 1 Sc move by 0.7 to 1.1 Å.", "One Zn lies 5.2 Å away, about as far as the supercell reaches, yet its bond to one Zn, which is 4.3 Å from the defect, goes from 2.81 to 2.68 Å. So the distortion may be that of the defect and its copies together, and a lone one's may differ. A learned potential (PET-OMat) gave DFT its first guesses, and found no other low minimum by pushing the atoms around this pair, leaving aside any in which it goes back. Also relaxed: Sc–Zn2 (3.05 Å) from a pushed guess, at the same energy; Sc–Zn2 (3.05 Å) from its first guess, 0.06 eV higher; Sc–Zn1 (3.31 Å), 0.47 eV higher. Part of that comparison is only on the relaxation's coarser k-points."]}, "run_times": {"this_property": ["The learned potential PET-OMat, relaxations of a supercell with an antisite pair (52 atoms, 3 defect positions): 41 s on 16 vCPUs (Intel Xeon).", "r²SCAN relaxation in a fixed cell, 5 runs (52 atoms, 3×3×3 k-mesh): from 35 s (4 steps) to 1.7 min (8 steps) on 16 vCPUs (AMD EPYC), summing to 4.7 min.", "r²SCAN single point, 12 runs: from 9 s (13 atoms, 768 k-points) to 2.6 min (52 atoms, 192 k-points) on 16 vCPUs (AMD EPYC), summing to 17 min.", "r²SCAN single point (13 atoms, 108 k-points): 8 s on 4 vCPUs (AMD EPYC).", "Together these used 5.9 vCPU-hours.", "Its runs, timed or not, include those on the perfect crystal."]}}